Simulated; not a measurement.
{"formula": "Nb3Sb2Te5", "space_group": "I-43m", "property": "point defect", "of": {"defect": "F on Te's site", "site": ["Te", "12d", 0.25, 0.5, 0]}, "method": {"name": "HSE06 supercell at one k-point, with the atoms held where r²SCAN left them after a search in PBEsol, and corrected for its size", "program": "VASP 6.6.1, with our DFT code for the band gap and the permittivities, and pydefect 0.10.1 for the correction", "known_error": "Twenty donors' levels were 0.13 eV from measured ones on average, but the eight deeper than 0.1 eV were 0.3 off and the worst 1.2."}, "notes": ["Only the nearest neighbours are listed, so longer bonds may be left out."], "caution": "Some of these results are doubtful; see the notes after them.", "values": {"host_band_gap_eV": 1.25, "stable_charges": [1, 0, -1], "transition_levels": [{"charges": "+1/0", "above_valence_band_eV": 0.54, "below_conduction_band_eV": 0.71}, {"charges": "0/-1", "above_valence_band_eV": null, "below_conduction_band_eV": null}]}, "structure": {"cell": {"a": 9.892}, "sites": [["Nb", "12e", 0.3429, 0, 0], ["Sb", "8c", 0.1659, 0.1659, 0.1659], ["Te", "8c", 0.3368, 0.3368, 0.3368], ["Te", "12d", 0.25, 0.5, 0]], "relaxed_in": "r²SCAN", "starting_structure": "a calculated one from the Materials Project"}, "ground_state": {"method": "r²SCAN", "program": "our DFT code", "energy_above_hull_meV_per_atom": 6, "magnetic_order": "none"}, "notes_on_the_results": {"notes": ["Charges from +1 to −1 were calculated, in a supercell of 60 atoms whose images lie 9.9 Å apart. There, at one mean-value k-point, away from Γ, VASP relaxed nine defect structures with PBEsol, and then, with r²SCAN, the best at each charge that the defect held. A relaxation stops, often at its first step in the second functional, once it is predicted to gain under 4 meV more in the first or 8 meV in the second, and that gain is counted. One that runs out of steps may have up to 50 meV left. The size correction (after Kumagai and Oba) uses a static permittivity of 24. Of two sites it is on the one that is lowest at a charge of +1, by 0.54 eV in PBEsol. Its other charges were started only there, and on another site its levels may differ.", "VASP then ran HSE06 on three of the defect's structures and on the perfect cell, with the atoms held. Those are the states that were stable in r²SCAN or might become so, and the hybrid hasn't tested any other charge. The valence-band top is the perfect cell's highest level, moved by r²SCAN's step from its k-point to the true top, and the gap of 1.2 eV is HSE06's by our DFT code. These values leave out spin–orbit coupling, which narrows the ground state's gap by 0.08 eV.", "A carrier that is widely spread in r²SCAN isn't shown to be localised in the hybrid. In so small a cell its exchange with itself and the size correction then make its level too deep, so that isn't settled.", "As the Fermi level rises through the gap, the defect's charge goes from +1 to 0, then −1. (+1/0) lies 0.54 eV above the valence-band top and 0.71 eV below the conduction-band bottom. (0/−1) isn't settled, and came out 1.05 eV above the valence-band top and 0.19 eV below the conduction-band bottom.", "Counting from the valence-band top, the study from r²SCAN's energies, in the same gap, has (+1/0) at 0.58 eV; (0/−1) at 1.02 eV. Not all of that study's levels are settled.", "At a charge of +1, it has 2 Nb at 2.22 Å and 2 Te at 2.99 Å, where Te had 4 Nb at 2.92 Å and 4 Te at 3.50 Å (of which 2 Nb are now 3.74 Å away and 2 Te are now 4.03 Å away), and lies 0.9 Å off the site. At a charge of 0, with one unpaired electron and 64% of the atoms' spin on two Nb, it has 2 Nb at 2.20 Å and 2 Te at 2.97 Å, where Te had 4 Nb at 2.92 Å and 4 Te at 3.50 Å (of which 2 Nb are now 3.81 Å away and 2 Te are now 4.07 Å away), and lies 0.9 Å off the site. At a charge of −1, it has 2 Nb at 2.19 Å and 2 Te at 2.96 Å, where Te had 4 Nb at 2.92 Å and 4 Te at 3.50 Å (of which 2 Nb are now 3.84 Å away and 2 Te are now 4.07 Å away), and lies 0.9 Å off the site.", "At a charge of −1 the extra electrons spread widely from each of the search's usual starting structures that settled in PBEsol, whose conduction band lies too low. So three distorted starting structures were relaxed again at a k-point where that band lies 0.17 eV higher. The lowest structure that kept those electrons localised gave no such state back at the usual k-point, with its atoms held. A DX centre isn't ruled out.", "The remaining notes are on the crystal's structure and ground state.", "Without spin–orbit coupling, a narrow gap in r²SCAN of a compound of Sb, Te, Hg or Tl can be too wide as well as too narrow."]}, "run_times": {"this_property": ["Our DFT code, HSE06 single point with band energies (20 atoms, 32 k-points, bands at 4 k-points): 3.6 min on 16 vCPUs (AMD EPYC).", "Our DFT code, r²SCAN single point with band energies (20 atoms, 4×4×4 k-mesh, bands at 4 k-points): 28 s on 4 vCPUs (AMD EPYC).", "Our DFT code, r²SCAN DFPT Γ-point phonons, permittivity and Born charges with their ground state (20 atoms, 4×4×4 k-mesh, further k-points of its own for the field's response): 3.5 min on 16 vCPUs (AMD EPYC).", "pydefect, finite-size charge corrections, 11 runs: 2 to 4 s each on 4 vCPUs, summing to 30 s.", "Its runs, timed or not, include those on the perfect crystal, and the semilocal search for the defect's structures."]}}